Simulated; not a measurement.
{"material": "amorphous ScYO₃ on monolayer WSe₂", "family": "amorphous insulators on monolayer channels", "design": {"channel": "WSe2", "host": "Sc", "guest": "Y", "share": 0.5, "nitrogen": 0}, "what": "one periodic stack of amorphous ScYO₃ and monolayer WSe₂, with two interfaces", "formula": "Sc24W12Y24H8O76Se24", "method": "A stack is periodic, with one perfect trigonal prismatic sheet of 12 formula units between the two faces of a film of the insulator. The film was melted and quenched alone by the learned potential PET-MAD, with every mass set to 25 u, and four hydrogens on each face, which extra anions balance (two H₂O in an oxide). Restraints kept it within 21 Å, the anions apart, and each hydrogen on an anion near its face. That potential, with D3's dispersion, laid the sheet on the film and set the stack's height. Then r²SCAN+rVV10 relaxed its atoms for up to about eight steps at Γ, and r²SCAN at one other k-point lined up the sheet and the film's middle by the potentials at their atoms. The insulator's edges are medians over 6 cells of the glass alone, which PET-MAD quenched and r²SCAN relaxed. They are from PBE0 with 1/ε∞ of exact exchange, in one snapshot of PET-MAD's zero-point and 300 K vibrations. The sheet is cut from the 2H crystal, as r²SCAN+rVV10 relaxes that. Its edges are the free sheet's in HSE06, each moved as spin–orbit coupling moves r²SCAN's. The code is our DFT code, but for the crystal, the spin–orbit shifts and the glass's ε∞, which are VASP's.", "check_against_measurements": {"summary": "This method failed its check, against 20 barriers for holes by photoemission on MoS₂ and WS₂ of one or more layers. A change of insulator was 1.31 eV off (root mean square), where 0.5 was allowed and predicting no change gives 1.28. The values were 1.0 eV off, and the worst, one each of TiO₂ and ZnO, 2.5 eV. Three changes of channel on silica were 0.95 eV off, against 0.57. Six conduction edges by internal photoemission were from 0.4 eV too low to 1.4 eV too high. These figures are from before hydrogen was tethered to the anions in the melt. The channel's gap, which the barrier for electrons subtracts, is unchecked, as are the density, the permittivity and the bonds.", "properties": {}}, "caveats": ["The barriers rest on the dipoles of the film's faces, which the potential and the assumed amount of hydrogen set, and the standard errors leave that out. The potential feels no long-range field, and nothing keeps a film unpolarised. So a stack's barriers are for the film's middle, between faces whose own can differ by 2 eV. An insulator that is grown on a sheet may meet it quite differently, and its screening of the sheet's gap isn't included.", "A stack has a gap if r²SCAN gives it over 0.3 eV at its one k-point. The others are averaged in, and the mean is unsound if they are the majority.", "By our own rule, a cell is partly crystallised if its cations' strongest Bragg peak is over half a perfect crystal's. Glassy ones have 0.15 to 0.4 of it, and some lie between.", "The hybrid's gaps of these glasses can miss those of real films by about 2 eV either way. Silica's is 9.9 eV against a measured 8.9 (Afanas'ev and Stesmans, 2000).", "The quick quench leaves defects in some films, such as molecules of water, or silicon with under four anions."], "this_stack": {"electron_barrier_ev": 2.405, "hole_barrier_ev": 1.713, "r2scan_gap_at_one_k_point_ev": 2.233}, "mean_of_all_stacks": {"electron_barrier_ev": 2.62, "hole_barrier_ev": 1.496, "percent_with_a_gap": 100.0}, "partly_crystallised": false, "strongest_bragg_peak_of_the_cations": 0.247, "closest_pair_across_without_hydrogen": {"atoms": "Se–Sc", "angstrom": 2.98}, "hydrogens_on_no_anion": 0, "oxygens_with_two_or_more_hydrogens": 0, "quench_ps": 13.8, "structure_from_learned_potential": {"lattice_angstrom": [[11.424, 0.0, 0.0], [-5.712, 9.894, 0.0], [0.0, 0.0, 24.822]], "sites_fractional": [["W", 0.1692, 0.6925, 0.0562], ["Se", 0.8384, 0.3608, 0.9888], ["Se", 0.8366, 0.3603, 0.1228], ["W", 0.3379, 0.0282, 0.0549], ["Se", 0.0044, 0.694, 0.9891], ["Se", 0.0035, 0.693, 0.1235], ["W", 0.171, 0.1951, 0.0559], ["Se", 0.8378, 0.8603, 0.9895], ["Se", 0.8375, 0.8599, 0.1242], ["W", 0.3371, 0.5276, 0.0557], ["Se", 0.0035, 0.1932, 0.9893], ["Se", 0.0052, 0.1948, 0.1234], ["W", 0.5045, 0.8594, 0.056], ["Se", 0.1705, 0.5271, 0.9888], ["Se", 0.171, 0.5273, 0.1234], ["W", 0.5039, 0.3616, 0.0552], ["Se", 0.1697, 0.0268, 0.9889], ["Se", 0.1714, 0.0284, 0.122], ["W", 0.6707, 0.6937, 0.0564], ["Se", 0.3363, 0.3609, 0.9887], ["Se", 0.3381, 0.3614, 0.1226], ["W", 0.8385, 0.0268, 0.0567], ["Se", 0.5049, 0.6937, 0.9888], ["Se", 0.503, 0.6922, 0.123], ["W", 0.6718, 0.1942, 0.0555], ["Se", 0.3372, 0.8594, 0.989], ["Se", 0.337, 0.8609, 0.1221], ["W", 0.8379, 0.5275, 0.056], ["Se", 0.5053, 0.1938, 0.9884], ["Se", 0.5052, 0.1963, 0.121], ["W", 0.0036, 0.8593, 0.0565], ["Se", 0.6718, 0.5283, 0.9889], ["Se", 0.67, 0.5261, 0.1228], ["W", 0.0045, 0.361, 0.0562], ["Se", 0.6718, 0.0263, 0.9892], ["Se", 0.6709, 0.0273, 0.1225], ["Y", 0.6486, 0.0108, 0.2496], ["Y", 0.7405, 0.7777, 0.6334], ["O", 0.7776, 0.3813, 0.6708], ["O", 0.3336, 0.045, 0.311], ["O", 0.1562, 0.2962, 0.3707], ["O", 0.8858, 0.1973, 0.4625], ["O", 0.621, 0.0134, 0.3343], ["O", 0.0328, 0.1216, 0.6857], ["O", 0.8376, 0.6048, 0.3845], ["O", 0.4629, 0.5398, 0.5328], ["Y", 0.2189, 0.1442, 0.3492], ["O", 0.7802, 0.8206, 0.7287], ["O", 0.8586, 0.0708, 0.2558], ["O", 0.1104, 0.8907, 0.2389], ["O", 0.2539, 0.5851, 0.5749], ["Y", 0.9503, 0.4081, 0.7301], ["O", 0.3214, 0.8424, 0.2568], ["O", 0.5379, 0.4881, 0.4269], ["Sc", 0.838, 0.6832, 0.7366], ["O", 0.7697, 0.7815, 0.3268], ["Sc", 0.2306, 0.2093, 0.6823], ["O", 0.6488, 0.987, 0.4362], ["Y", 0.917, 0.4891, 0.3276], ["O", 0.5472, 0.0697, 0.6617], ["Sc", 0.1684, 0.8412, 0.3074], ["Sc", 0.9041, 0.8045, 0.3937], ["Sc", 0.3304, 0.5841, 0.4975], ["O", 0.3968, 0.7919, 0.3658], ["O", 0.7568, 0.6025, 0.6649], ["Y", 0.5268, 0.2555, 0.2873], ["Y", 0.6061, 0.8231, 0.3784], ["Sc", 0.6326, 0.6514, 0.4927], ["O", 0.5686, 0.242, 0.7584], ["O", 0.7157, 0.447, 0.2935], ["O", 0.7561, 0.8132, 0.5443], ["Sc", 0.0699, 0.3953, 0.5737], ["Y", 0.234, 0.7935, 0.7436], ["O", 0.0041, 0.7927, 0.4642], ["Sc", 0.6235, 0.3914, 0.7062], ["Sc", 0.5626, 0.0501, 0.7447], ["O", 0.9194, 0.3035, 0.3527], ["Y", 0.5008, 0.2735, 0.4535], ["O", 0.1202, 0.144, 0.2747], ["O", 0.4797, 0.614, 0.3366], ["O", 0.4315, 0.037, 0.4555], ["O", 0.6496, 0.9469, 0.7766], ["Y", 0.386, 0.1714, 0.8027], ["O", 0.2723, 0.747, 0.4822], ["O", 0.2539, 0.0537, 0.658], ["Sc", 0.7796, 0.2372, 0.5232], ["Y", 0.1957, 0.7521, 0.5628], ["O", 0.2627, 0.5358, 0.4191], ["O", 0.9946, 0.0497, 0.5247], ["Y", 0.4075, 0.4439, 0.6077], ["O", 0.8955, 0.2191, 0.5867], ["O", 0.7439, 0.5671, 0.5246], ["Sc", 0.4919, 0.912, 0.4912], ["O", 0.0261, 0.2868, 0.7726], ["Sc", 0.2096, 0.6827, 0.4041], ["O", 0.2246, 0.8694, 0.3903], ["Sc", 0.2227, 0.9516, 0.4625], ["Sc", 0.1965, 0.2051, 0.5169], ["Y", 0.338, 0.6764, 0.2873], ["O", 0.266, 0.2418, 0.7624], ["Y", 0.2618, 0.5989, 0.6665], ["O", 0.2353, 0.4565, 0.2618], ["O", 0.4286, 0.8086, 0.7102], ["O", 0.6633, 0.2601, 0.5785], ["Y", 0.8766, 0.5432, 0.4659], ["O", 0.5471, 0.7878, 0.2474], ["Y", 0.4247, 0.1268, 0.5976], ["O", 0.047, 0.4507, 0.6486], ["O", 0.9579, 0.9099, 0.6186], ["Sc", 0.3293, 0.0051, 0.223], ["O", 0.7796, 0.1862, 0.7221], ["O", 0.557, 0.2024, 0.3721], ["O", 0.0391, 0.795, 0.7265], ["Sc", 0.2236, 0.3974, 0.7666], ["Sc", 0.4321, 0.991, 0.3685], ["O", 0.5163, 0.679, 0.6463], ["Sc", 0.7937, 0.9843, 0.4909], ["O", 0.4694, 0.3204, 0.6527], ["O", 0.1648, 0.3651, 0.4998], ["Sc", 0.9654, 0.8519, 0.5383], ["O", 0.3755, 0.9784, 0.7836], ["Y", 0.9542, 0.9412, 0.2663], ["O", 0.2516, 0.139, 0.442], ["O", 0.8471, 0.5176, 0.7725], ["O", 0.1819, 0.2628, 0.5973], ["Sc", 0.062, 0.3565, 0.4251], ["O", 0.941, 0.4514, 0.5363], ["O", 0.1292, 0.6483, 0.3219], ["Y", 0.6464, 0.5561, 0.3418], ["Sc", 0.7445, 0.1975, 0.6425], ["O", 0.9929, 0.7132, 0.5865], ["O", 0.2892, 0.4264, 0.6889], ["O", 0.4101, 0.9199, 0.5672], ["Sc", 0.0944, 0.8678, 0.6508], ["O", 0.3937, 0.2533, 0.5358], ["O", 0.0469, 0.9267, 0.3432], ["O", 0.2132, 0.7736, 0.6531], ["O", 0.5374, 0.1112, 0.2308], ["O", 0.7698, 0.8285, 0.4368], ["O", 0.5103, 0.7414, 0.4713], ["O", 0.616, 0.5467, 0.7572], ["O", 0.4389, 0.2814, 0.8731], ["O", 0.1857, 0.9489, 0.5431], ["O", 0.6668, 0.0166, 0.5393], ["O", 0.0201, 0.5148, 0.4176], ["Y", 0.8196, 0.5045, 0.5966], ["Sc", 0.9658, 0.0919, 0.6104], ["O", 0.7159, 0.3179, 0.4614], ["Y", 0.5586, 0.7395, 0.7483], ["O", 0.7565, 0.9871, 0.6479], ["Y", 0.03, 0.2706, 0.2855], ["O", 0.3597, 0.2029, 0.2236], ["Y", 0.8626, 0.0612, 0.7407], ["Sc", 0.3622, 0.4542, 0.3807], ["O", 0.4185, 0.3399, 0.3353], ["O", 0.1688, 0.5739, 0.7481], ["O", 0.3978, 0.5693, 0.8036], ["O", 0.9485, 0.3999, 0.2514], ["Y", 0.5337, 0.8904, 0.625], ["Y", 0.7341, 0.1808, 0.3964], ["H", 0.298, 0.4239, 0.2571], ["H", 0.9551, 0.4363, 0.216], ["H", 0.5985, 0.7459, 0.2585], ["H", 0.2754, 0.1968, 0.236], ["H", 0.4425, 0.325, 0.9063], ["H", 0.7886, 0.4674, 0.802], ["H", 0.5697, 0.5102, 0.7909], ["H", 0.3846, 0.5945, 0.8391]]}, "structure_after_r2scan": {"lattice_angstrom": [[11.424, 0.0, 0.0], [-5.712, 9.894, 0.0], [0.0, 0.0, 24.822]], "sites_fractional": [["W", 0.1926, 0.7256, 0.0526], ["Se", 0.8609, 0.3925, 0.9857], ["Se", 0.861, 0.3942, 0.1197], ["W", 0.3627, 0.0627, 0.0525], ["Se", 0.0276, 0.7264, 0.9849], ["Se", 0.0268, 0.7254, 0.1204], ["W", 0.1944, 0.2268, 0.0529], ["Se", 0.8614, 0.8937, 0.9859], ["Se", 0.8619, 0.8923, 0.1207], ["W", 0.3609, 0.5605, 0.0527], ["Se", 0.0276, 0.2263, 0.9858], ["Se", 0.029, 0.2275, 0.121], ["W", 0.5287, 0.893, 0.053], ["Se", 0.1939, 0.5597, 0.9854], ["Se", 0.1946, 0.5604, 0.1205], ["W", 0.5279, 0.3928, 0.0523], ["Se", 0.1948, 0.0603, 0.9853], ["Se", 0.1933, 0.0592, 0.1196], ["W", 0.6941, 0.7263, 0.0528], ["Se", 0.3604, 0.3935, 0.9857], ["Se", 0.3617, 0.3937, 0.1202], ["W", 0.8625, 0.0604, 0.0536], ["Se", 0.5279, 0.727, 0.9854], ["Se", 0.5274, 0.7253, 0.12], ["W", 0.6936, 0.2263, 0.0532], ["Se", 0.3617, 0.8938, 0.9859], ["Se", 0.3602, 0.893, 0.1191], ["W", 0.8613, 0.5607, 0.0523], ["Se", 0.5295, 0.2269, 0.985], ["Se", 0.5289, 0.2292, 0.1202], ["W", 0.0281, 0.892, 0.0527], ["Se", 0.6942, 0.5603, 0.9851], ["Se", 0.6941, 0.5594, 0.1199], ["W", 0.0284, 0.3932, 0.0531], ["Se", 0.6954, 0.06, 0.9861], ["Se", 0.6951, 0.06, 0.1204], ["Y", 0.6438, 0.004, 0.2506], ["Y", 0.735, 0.7666, 0.6344], ["O", 0.7706, 0.3701, 0.672], ["O", 0.3294, 0.0365, 0.3103], ["O", 0.1501, 0.2854, 0.3726], ["O", 0.8796, 0.1878, 0.4636], ["O", 0.6155, 0.0084, 0.3347], ["O", 0.0265, 0.1109, 0.6869], ["O", 0.8306, 0.5959, 0.3858], ["O", 0.4561, 0.5326, 0.5337], ["Y", 0.2149, 0.1358, 0.3503], ["O", 0.7742, 0.8104, 0.7291], ["O", 0.8537, 0.0632, 0.2555], ["O", 0.1063, 0.8873, 0.2384], ["O", 0.247, 0.5766, 0.5756], ["Y", 0.9445, 0.3978, 0.7309], ["O", 0.3139, 0.8327, 0.2557], ["O", 0.5297, 0.4782, 0.4273], ["Sc", 0.8319, 0.6734, 0.7383], ["O", 0.7641, 0.7742, 0.3274], ["Sc", 0.2239, 0.1999, 0.6834], ["O", 0.6416, 0.9788, 0.4372], ["Y", 0.9117, 0.481, 0.3295], ["O", 0.5407, 0.0589, 0.6626], ["Sc", 0.1626, 0.8335, 0.3072], ["Sc", 0.8973, 0.7954, 0.3944], ["Sc", 0.3229, 0.5758, 0.4983], ["O", 0.3913, 0.7855, 0.3662], ["O", 0.7533, 0.593, 0.6663], ["Y", 0.5223, 0.2477, 0.2874], ["Y", 0.6, 0.8155, 0.3791], ["Sc", 0.6253, 0.6423, 0.4933], ["O", 0.5611, 0.2324, 0.7602], ["O", 0.7108, 0.4386, 0.2946], ["O", 0.7499, 0.8041, 0.5449], ["Sc", 0.0636, 0.3855, 0.5748], ["Y", 0.2272, 0.7823, 0.7444], ["O", 0.9981, 0.7844, 0.4647], ["Sc", 0.618, 0.382, 0.7078], ["Sc", 0.5563, 0.04, 0.7455], ["O", 0.9145, 0.2953, 0.3546], ["Y", 0.4958, 0.266, 0.4564], ["O", 0.1153, 0.1366, 0.2764], ["O", 0.4741, 0.6066, 0.3383], ["O", 0.4255, 0.0291, 0.4569], ["O", 0.6421, 0.9353, 0.7764], ["Y", 0.3761, 0.1578, 0.8031], ["O", 0.2653, 0.7394, 0.4827], ["O", 0.2478, 0.0437, 0.6596], ["Sc", 0.7747, 0.2293, 0.5241], ["Y", 0.1886, 0.7427, 0.5638], ["O", 0.2559, 0.5276, 0.4194], ["O", 0.9875, 0.0404, 0.5258], ["Y", 0.3989, 0.4276, 0.6068], ["O", 0.8888, 0.2096, 0.5879], ["O", 0.7343, 0.5554, 0.5255], ["Sc", 0.4852, 0.9035, 0.4924], ["O", 0.0209, 0.2771, 0.7726], ["Sc", 0.2039, 0.6752, 0.4047], ["O", 0.22, 0.8637, 0.3904], ["Sc", 0.217, 0.943, 0.4635], ["Sc", 0.1884, 0.1945, 0.5177], ["Y", 0.3326, 0.6681, 0.2884], ["O", 0.2623, 0.2348, 0.7634], ["Y", 0.2578, 0.5901, 0.6668], ["O", 0.232, 0.4472, 0.2652], ["O", 0.4204, 0.7983, 0.7107], ["O", 0.6568, 0.25, 0.5794], ["Y", 0.8722, 0.5367, 0.4675], ["O", 0.5442, 0.7816, 0.2506], ["Y", 0.4198, 0.1174, 0.5997], ["O", 0.0416, 0.4402, 0.6497], ["O", 0.9515, 0.8998, 0.6194], ["Sc", 0.324, 0.9979, 0.224], ["O", 0.7726, 0.176, 0.7232], ["O", 0.5488, 0.1953, 0.3735], ["O", 0.0324, 0.7846, 0.7277], ["Sc", 0.2176, 0.3895, 0.7666], ["Sc", 0.4266, 0.9844, 0.3699], ["O", 0.5121, 0.6722, 0.648], ["Sc", 0.7868, 0.9743, 0.4922], ["O", 0.4651, 0.3103, 0.6538], ["O", 0.1592, 0.3562, 0.5007], ["Sc", 0.9596, 0.8432, 0.5393], ["O", 0.3686, 0.9675, 0.7841], ["Y", 0.9489, 0.9343, 0.2676], ["O", 0.2471, 0.131, 0.4436], ["O", 0.8391, 0.5062, 0.7732], ["O", 0.1731, 0.2518, 0.5983], ["Sc", 0.0554, 0.3477, 0.426], ["O", 0.9344, 0.4413, 0.5374], ["O", 0.1239, 0.6413, 0.3229], ["Y", 0.6397, 0.5471, 0.3426], ["Sc", 0.738, 0.1874, 0.6435], ["O", 0.9848, 0.703, 0.5862], ["O", 0.2841, 0.4165, 0.6887], ["O", 0.403, 0.9096, 0.5682], ["Sc", 0.0881, 0.8583, 0.6521], ["O", 0.387, 0.2479, 0.5389], ["O", 0.0421, 0.9176, 0.3436], ["O", 0.2035, 0.7613, 0.654], ["O", 0.5325, 0.1037, 0.2292], ["O", 0.7625, 0.8193, 0.4374], ["O", 0.5035, 0.7328, 0.4717], ["O", 0.6097, 0.538, 0.7582], ["O", 0.4189, 0.2525, 0.8788], ["O", 0.179, 0.9408, 0.544], ["O", 0.66, 0.0071, 0.5407], ["O", 0.0138, 0.5073, 0.4185], ["Y", 0.8121, 0.4937, 0.5977], ["Sc", 0.9592, 0.0821, 0.6116], ["O", 0.7111, 0.3101, 0.4624], ["Y", 0.5519, 0.7286, 0.7478], ["O", 0.7516, 0.9774, 0.649], ["Y", 0.0251, 0.2628, 0.2871], ["O", 0.3571, 0.1978, 0.2229], ["Y", 0.8552, 0.0496, 0.7412], ["Sc", 0.3563, 0.4452, 0.3816], ["O", 0.4127, 0.333, 0.3342], ["O", 0.1642, 0.5623, 0.7489], ["O", 0.3928, 0.5599, 0.8044], ["O", 0.9433, 0.3912, 0.2532], ["Y", 0.5298, 0.8812, 0.6251], ["Y", 0.7274, 0.1729, 0.3979], ["H", 0.2951, 0.4141, 0.2635], ["H", 0.9379, 0.4212, 0.2176], ["H", 0.5976, 0.7431, 0.2635], ["H", 0.2736, 0.1939, 0.2351], ["H", 0.4123, 0.327, 0.8937], ["H", 0.7789, 0.4539, 0.802], ["H", 0.5621, 0.5017, 0.7917], ["H", 0.3684, 0.5944, 0.8353]]}, "definitions": "The barrier for holes is the channel's valence edge less the insulator's, and that for electrons is the insulator's conduction edge less the channel's. By our own rule, the glass's valence edge passes over one filled level for every 20 anions, which in oxides usually puts it 0.2 to 0.7 eV under the highest, and with nitrogen can put it further. Its conduction edge passes over up to as many empty levels that are spread over fewer than ten atoms.", "run_times": ["r²SCAN and HSE06 on the channel in our DFT code, 2 runs (3 to 12 atoms): 24 to 45 s each on 16 vCPUs (AMD EPYC, Intel Xeon).", "melt, quench and vibrations of the glass with PET-MAD, 6 runs (100 atoms): 1,968 to 2,043 s each on 4 vCPUs (AMD EPYC).", "r²SCAN relaxation of the glass in our DFT code, 6 runs (100 atoms): 74 to 296 s each on 16 vCPUs (AMD EPYC).", "levels of the glass in our DFT code, once with HSE06 and twice with dielectric-dependent PBE0, 6 runs (100 atoms): 212 to 437 s each on 16 vCPUs (AMD EPYC, Intel Xeon).", "melt and quench of the film with PET-MAD, 16 runs (132 atoms): 1,889 to 3,688 s each on 4 vCPUs (AMD EPYC).", "relaxation of the sheet on the film with PET-MAD and D3, 16 runs (168 atoms): 453 to 972 s each on 4 vCPUs (AMD EPYC).", "r²SCAN+rVV10 relaxation of the stack in our DFT code, 16 runs (168 atoms): 81 to 257 s each on 16 vCPUs (AMD EPYC, Intel Xeon)."]}